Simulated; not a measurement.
{"formula": "SrMg2ZnIn4", "space_group": "R-3m", "property": "plasma frequency and Fermi velocity", "method": {"name": "r²SCAN", "program": "The DFT code and BoltzTraP2 26.3.1", "known_error": "In our tests on 28 metals, its plasma frequencies missed the measured ones by 13% in the median and were mostly too high, most of all in the magnets Fe and FeSn, at 1.7 and 2.6 times the measured."}, "notes": ["BoltzTraP2 interpolated the bands from 14668 irreducible k-points. The sums over the Fermi surface are at 300 K, without spin–orbit coupling. The plasma frequency is Drude's, unscreened. All electrons are taken to have one mean free path λ, which isn't calculated. Correlations that make electrons heavier are left out."], "structure": {"cell": {"a": 4.988, "c": 28.441}, "sites": [["Sr", "3a", 0, 0, 0], ["Mg", "6c", 0, 0, 0.2401], ["Zn", "3b", 0, 0, 0.5], ["In", "6c", 0, 0, 0.1301], ["In", "6c", 0, 0, 0.4012]], "relaxed_in": "r²SCAN", "starting_structure": "a calculated one from the Alexandria database"}, "values": {"plasma_frequency_eV": 4.38, "rms_fermi_velocity_1e5_m_per_s": 7.7, "resistivity_times_mean_free_path_1e-16_ohm_m2": 21.2, "lowest_plasma_frequency_eV": 3.34, "highest_plasma_frequency_eV": 4.82, "resistivity_times_mean_free_path_along_best_axis_1e-16_ohm_m2": 18.2, "resistivity_times_mean_free_path_along_worst_axis_1e-16_ohm_m2": 31.6}, "ground_state": {"method": "r²SCAN", "program": "dft", "energy_above_hull_meV_per_atom": 127, "magnetic_order": "none"}, "notes_on_the_results": {"notes": ["The plasma frequency is 4.82 eV in the ab plane and 3.34 along c, with a root mean square of 4.38. On their own k-mesh, these sums have 0.32 states per eV and atom at the Fermi level.", "The resistivity times λ is 18.2 × 10⁻¹⁶ Ω m² in the ab plane and 31.6 along c, with a harmonic mean of 21.2."]}, "run_times": {"this_property": ["r²SCAN single point with band energies (8 atoms, 256 k-points, bands at 50 k-points): 22 s on 4 vCPUs (Intel Xeon).", "r²SCAN single point with band energies, 18 runs (8 atoms, 256 k-points): from 6 s (bands at 132 k-points) to 72 s (bands at 2,934 k-points) on 16 vCPUs, summing to 9.3 min.", "BoltzTraP2, band interpolation and Boltzmann transport, 5 runs (8 atoms, 6 bands): from 6 s (50 irreducible k-points) to 45 s (2,317 irreducible k-points) on 4 vCPUs (AMD EPYC), summing to 82 s.", "BoltzTraP2, band interpolation and Boltzmann transport, 2 runs (8 atoms, 6 bands): 3.4 min (6,944 irreducible k-points) and 15 min (14,668 irreducible k-points) on 32 vCPUs.", "Together these used 12 vCPU-hours."]}}